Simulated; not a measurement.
{"formula": "Sr2V3O9", "space_group": "Cc", "property": "spontaneous polarisation and its reversal", "method": {"name": "r²SCAN+U (U = 1 eV on V), by the Berry phase along a path from a relaxed non-polar structure, at 0 K", "program": "The DFT code, with our own scripts for that structure, the path, the branch and the barrier", "known_error": "In our tests on 22 ferroelectric phases, the polarisation at 0 K was typically 28% from the one measured at finite temperature and usually too high, by half or more in all five with barriers under 5 meV per atom. At worst it was 6.6 times the measured one in SrBi₂Ta₂O₉ and 3.5 times in Sn₂P₂S₆, or 1.9 and 2.3 times other published values, which we took up only after seeing those misses. No measurement tests the barrier or the field."}, "notes": ["The polarisation is the change from the reference, a non-polar structure halfway to the reversed crystal, on the one branch that the Berry phase follows over 6 points of a path from there to the crystal, which are interpolated and not relaxed. It is the charge that this route carries, and one that moves other atoms, or turns whole molecules, can give another size or the opposite sign.", "The components add as vectors along the cell's oblique axes, and so aren't projections.", "The shifts of the crystal's sites run from the reference to the crystal, and are measured from the mean of the O atoms.", "The reference is the top of the path. Another route could be easier.", "The remaining notes are on the crystal's structure and ground state.", "r²SCAN+U can choose the wrong magnetic order, or give one to a crystal that really has none.", "A U can give moments to a compound with one d electron that really has none, as it does the metal SrVO₃, and VO₂, whose ions really pair."], "caution": "Some of these results are doubtful; see the notes after them.", "structure": {"cell": {"a": 7.555, "b": 16.254, "c": 6.96, "beta": 119.86}, "sites": [["Sr", "4a", 0, 0.0483, 0], ["Sr", "4a", 0.0033, 0.3745, 0.5007], ["V", "4a", 0.0016, 0.4211, 0.0008], ["V", "4a", 0.0024, 0.1602, 0.5028], ["V", "4a", 0.22, 0.2448, 0.2195], ["O", "4a", 0.0023, 0.2126, 0.0093], ["O", "4a", 0.1161, 0.0988, 0.7289], ["O", "4a", 0.1435, 0.3601, 0.2379], ["O", "4a", 0.1646, 0.4821, 0.9722], ["O", "4a", 0.1702, 0.2236, 0.4726], ["O", "4a", 0.3343, 0.2746, 0.0279], ["O", "4a", 0.3381, 0.0193, 0.5319], ["O", "4a", 0.3618, 0.1388, 0.2616], ["O", "4a", 0.3885, 0.4025, 0.7794]], "relaxed_in": "r²SCAN+U (U = 1 eV on V)", "starting_structure": "a calculated one from the Materials Project"}, "values": {"spontaneous_polarisation_μC_per_cm2": 18.0, "switching_barrier_upper_bound_meV_per_atom": 12.1, "polar_well_depth_upper_bound_meV_per_atom": null, "ideal_switching_field_upper_bound_MV_per_cm": null, "its_components_along_the_axes_μC_per_cm2": {"a": -18.2, "c": -17.7}, "quanta_between_branches_μC_per_cm2": {"a": 32.7, "c": 30.1}, "shifts_along_the_polarisation_Å": {"Sr1": 0.02, "Sr2": 0.0, "V1": 0.01, "V2": 0.0, "V3": 0.24, "O1": -0.02, "O2": 0.02, "O3": 0.05, "O4": 0.02, "O5": 0.02, "O6": -0.01, "O7": -0.01, "O8": -0.03, "O9": -0.03}, "reference_band_gap_eV": 1.01, "reference_energy_above_the_crystal_meV_per_atom": null, "reference_structure": {"space_group": "C2/c", "cell": {"a": 7.587, "b": 16.366, "c": 6.909, "beta": 121.51}, "sites": [["Sr", "4e", 0, 0.1264, 0.25], ["Sr", "4e", 0, 0.55, 0.25], ["V", "4c", 0.25, 0.25, 0], ["V", "4e", 0, 0.3395, 0.25], ["V", "4e", 0, 0.9215, 0.25], ["O", "4e", 0, 0.7193, 0.25], ["O", "8f", 0.1159, 0.4014, 0.4791], ["O", "8f", 0.146, 0.1385, 0.994], ["O", "8f", 0.1649, 0.0196, 0.7228], ["O", "8f", 0.169, 0.276, 0.2253]]}}, "ground_state": {"method": "r²SCAN+U", "program": "dft", "energy_above_hull_meV_per_atom": 0, "magnetic_order": "antiferromagnetic"}, "notes_on_the_results": {"notes": ["Relaxed with its symmetry held, the reference came out 12.1 meV per atom above the crystal. It is given with its own axes, origin and order of sites.", "The ideal field, which is too unsure to be given as a value, came out as 13.2 MV/cm, from the path's steepest slope of the energy against the polarisation, with the whole crystal turning over at once. Real crystals switch at far lower fields, by moving the walls between domains, if they don't break down first.", "The path has a gap at every point that was calculated.", "With a U this crystal's electrons have several states, which weren't searched again in the reference. That could therefore lie lower, so its energy, the well's depth and the field aren't given as values. Where a reference slides back into the crystal, it is relaxed again from a symmetric filling of the orbitals, which can leave it tens of meV per atom too high."]}, "run_times": {"this_property": ["r²SCAN+U relaxation (56 atoms, 18 k-points, spin-polarised, 7 steps): 89 s on 16 vCPUs (AMD EPYC).", "r²SCAN+U single point (56 atoms, 64 k-points, spin-polarised): 2.0 min on 16 vCPUs (AMD EPYC).", "r²SCAN+U single point with band energies, 2 runs (56 atoms, 64 k-points, spin-polarised): 1.9 min (bands at 8 k-points) and 4.0 min (bands at 68 k-points) on 16 vCPUs (AMD EPYC).", "r²SCAN+U single point with Berry-phase polarisation, 6 runs (56 atoms, 24 k-points, spin-polarised): 6.7 to 10 min each on 16 vCPUs (AMD EPYC), summing to 45 min.", "Together these used 15 vCPU-hours."]}}